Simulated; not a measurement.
{"formula": "Sb2Se3", "space_group": "Pnma", "property": "doping limits", "method": {"name": "r²SCAN+rVV10 supercells of the charged native defects, at one k-point, corrected for their size, and set against HSE06's band edges", "program": "VASP 6.6.1, with our DFT code for the band edges and the permittivity, and pydefect 0.10.1 for the correction", "known_error": "Where two crystals' limits differed by 0.75 eV or more, the one with the lower value had reached the higher measured carrier density in 26 of 26 p-type pairs, mostly against three oxides, and 36 of 47 n-type ones, and in wide gaps the limits can be too hopeful by 0.7 eV or more."}, "notes": ["The limits are from vacancies of Sb and Se; interstitial Sb and Se; the antisites Se on Sb and Sb on Se. Net charges are in brackets, with any spin. With its electrons paired, each is taken at its usual charges. Unpaired electrons are tried where one of those states has a level for them. A listed state needn't be the defect's stable one anywhere in the gap, and at a high charge may include carriers that the host traps beside it. The supercell has 60 atoms, and its images lie 11.5 Å apart. There, at one mean-value k-point, away from Γ, VASP relaxed 32 defect structures with PBEsol, and then, with r²SCAN+rVV10, each defect's best at each charge that it held. A relaxation stops, often at its first step in the second functional, once it is predicted to gain under 4 meV more in the first or 8 meV in the second, and that gain is counted. One that runs out of steps may have up to 50 meV left. The size correction (after Kumagai and Oba) uses a static permittivity of 11.5 to 16.3 by axis.", "A limit is the Fermi level at which the first of these native defects costs nothing, and says nothing of whether a dopant dissolves or is shallow.", "The remaining notes are on the crystal's structure and ground state.", "A crystal with this formula and space group has been made, but this one began from another, predicted structure, and needn't have the same arrangement of atoms.", "Without spin–orbit coupling, a narrow gap in r²SCAN+rVV10 of a compound of Sb, Te, Hg or Tl can be too wide as well as too narrow."], "caution": "Some of these results are doubtful; see the notes after them.", "values": {"host_band_gap_eV": 0.89, "p_type_limit_above_valence_band_eV": -0.2, "n_type_limit_below_conduction_band_eV": null, "growth_for_these_limits": "the only one that competing phases leave"}, "structure": {"cell": {"a": 12.557, "b": 3.818, "c": 12.446}, "sites": [["Sb", "4c", 0.0339, 0.25, 0.2383], ["Sb", "4c", 0.2453, 0.25, 0.442], ["Se", "4c", 0.1109, 0.25, 0.961], ["Se", "4c", 0.2403, 0.25, 0.2336], ["Se", "4c", 0.485, 0.25, 0.8837]], "relaxed_in": "r²SCAN+rVV10", "starting_structure": "a calculated one from the Alexandria database"}, "ground_state": {"method": "r²SCAN+rVV10", "program": "our DFT code", "energy_above_hull_meV_per_atom": 67, "magnetic_order": "none"}, "notes_on_the_results": {"notes": ["The perfect crystal gains by a distortion that a defect or a carrier set off in another calculation, so it is probably unstable at 0 K, and these numbers are for the undistorted form.", "Aligned by the mean electrostatic potential, HSE06's valence-band top lies 0.15 eV below r²SCAN+rVV10's, and its conduction-band bottom 0.17 eV above r²SCAN+rVV10's, whose gap is 0.56 eV with the supercell's settings. These values leave out spin–orbit coupling, which narrows the ground state's gap by 0.07 eV. The chemical potentials are bounded by the crystal's competing phases, calculated in our DFT code with r²SCAN+rVV10 at 0 K. Any lower form of its own formula is ignored. These energies put the crystal 17 meV per atom above its competing phases of other formulas, which is within the functional's error, so it is taken as level with them, which narrows the chemical potentials' range or fixes them.", "p-type limit: −0.20 eV, counted from the valence-band top into the gap, and so inside the band. Only with the Fermi level there would the Se vacancy (2+) cost nothing. By HSE06's edges that is too near the edge to tell whether p-type doping is hindered. This is with chemical potentials, counted from the elements at 0 K, of −0.20 eV for Sb and −0.26 eV for Se, in equilibrium with solid SbSe₂ (structure by analogy) and solid Sb₈Se₉ (structure by analogy). The limit depends on how stable solid SbSe₂ and solid Sb₈Se₉ really are, for which only a predicted structure was used.", "In that growth, with the Fermi level at the valence-band top, the formation energies, in the order in which the donors would pin it, are 0.40 eV for the Se vacancy (2+), 0.68 eV for interstitial Sb (3+), 0.79 eV for interstitial Sb (2+, spin 1/2), 0.90 eV for the Se vacancy (+, spin 1/2) and 1.32 eV for Se on Sb (+). Around the Se vacancy (2+), one Sb atom nearby moves 1.3 Å away from the site, and then has 4 Se at 2.68 to 2.95 Å, while one other Sb atom moves 0.8 Å away from the site.", "n-type limit: not settled, since the whole cell rearranged around one form of the Se vacancy (2−) and one form of interstitial Se (2−), which might pin first. The structures that did settle put it at −0.28 eV or more, counted from the conduction-band bottom into the gap. Only with the Fermi level at that value would the Sb vacancy (3−) cost nothing. This is in the same growth. The limit depends on how stable solid SbSe₂ and solid Sb₈Se₉ really are, for which only a predicted structure was used.", "In that growth, with the Fermi level at the conduction-band bottom, the formation energies, in the order in which the acceptors would pin it, are 0.83 eV for the Sb vacancy (3−), 1.04 eV for the Sb vacancy (2−, spin 1/2), 1.54 eV for the Se vacancy (2−), 0.82 eV for Sb on Se (−), 2.14 eV for interstitial Se (2−), 1.17 eV for interstitial Se (−, spin 1/2) and 1.23 eV for the Se vacancy (−, spin 1/2). Where a defect costs more at a greater charge, by these energies it never takes that charge with the Fermi level in the gap. Around the Sb vacancy (3−), its 3 nearest Se (at first 2.59 to 2.64 Å away) move by 0.2 to 0.4 Å outwards.", "Interstitial Sb (5+) and interstitial Sb (4+) are left out, since each doesn't hold that charge here, and takes electrons from the valence band or from distant atoms. Whether a defect holds a charge was tested only in PBEsol or r²SCAN, so a state that is left out might be held with the Fermi level between r²SCAN's band edge and HSE06's. The p-type limit lies beyond r²SCAN's own band edge, so such a state could pin the Fermi level sooner.", "The remaining notes are on the crystal's structure and ground state.", "The crystal lies 67 meV per atom above another structure of this formula, a measured one (COD 1537807) in space group Pnma too but with its atoms arranged differently."]}, "run_times": {"this_property": ["Our DFT code, r²SCAN single point (20 atoms, 20 k-points): 20 s on 4 vCPUs (AMD EPYC).", "Our DFT code, r²SCAN single point (20 atoms, 90 k-points): 13 s on 16 vCPUs (AMD EPYC).", "Our DFT code, r²SCAN single point with band energies (20 atoms, 40 k-points, bands at 74 k-points): 32 s on 16 vCPUs (AMD EPYC).", "Our DFT code, r²SCAN single point with band energies, 2 runs (20 atoms, bands at 4 k-points): 17 s (32 k-points) and 30 s (40 k-points) on 4 vCPUs (AMD EPYC).", "Our DFT code, HSE06 single point with band energies (20 atoms, 32 k-points, bands at 1 k-point): 3.0 min on 32 vCPUs (AMD EPYC).", "Our DFT code, r²SCAN DFPT Γ-point phonons, permittivity and Born charges with their ground state (20 atoms, 90 k-points, further k-points of its own for the field's response): 4.6 min on 16 vCPUs (Intel Xeon).", "pydefect, finite-size charge corrections, 44 runs: 2 to 3 s each on 4 vCPUs, summing to 94 s.", "Its runs, timed or not, include those on the perfect crystal, and any on an element, but not those behind its hull of competing phases."]}}